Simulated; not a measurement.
{"material": "amorphous Ge₄₆S₅₄", "family": "infrared chalcogenide glasses", "design": {"base": "Ge", "second": "S", "second_percent": 54, "third": null, "third_percent": 0, "fourth": null, "fourth_percent": 0}, "nominal_atomic_percent": {"Ge": 46.0, "S": 54.0}, "method": "One cell of this glass, which learned potentials quenched from the melt and DFT then relaxed. One cell's values scatter about the glass's. The melts were cooled under a load, which was chosen to bring six trial glasses near their measured densities. So fast a quench leaves more disorder than a real glass has, and the composition may really crystallise or unmix. VASP then calculated the cells in r²SCAN+rVV10 at one k-point, without spin. A cell counts as relaxed if no force is over 0.15 eV/Å. A learned potential proposes how the ions follow a strain or a field, and directions in which it slides are pinned. That can leave one cell's modulus a fifth too high. The moduli are Voigt's averages, an upper bound. Neighbours are counted within 0.4 Å of the sum of their covalent radii but not across four-membered rings, and their means are over the atoms. The mean bond length averages each kind of bond's median. The formation energy is from the elements' crystals and molecules, whose runs had their own cutoff and k-meshes, with no correction. The electrons' responses are plain r²SCAN's. The spectrum is of independent electrons on a finer mesh, with the empty bands raised by HSE06's shift. Tauc's line is fitted where α is 100,000 to 400,000 per cm. The index is at 1550 nm, from that spectrum alone. The index leaves out the defects' absorption, below the Tauc gap or under 0.25 eV in r²SCAN. A nearly gapless cell's index can be a fifth from the others'.", "check_against_measurements": {"summary": "Against measurements on chalcogenide films and glasses, this method's mean error, and its root-mean-square error in a change, were: density 3% low and 4% (32 cases, and 1 with no value); Young's modulus 14% low and 20% (32 cases); index 7% high and 11% (18 cases); dielectric constant κ 4% high and 24% (8 cases, and 2 with no value); Tauc gap 22% low and 29% (27 cases). Over amorphous materials of all sorts, they were 1% high and 2% for 50 bond lengths, and 1% high and 13% for 53 coordination numbers. Between like materials the Tauc gap did no better than predicting no change. There were too few cases to judge dielectric constant κ. No formation energy or thermal conductivity was compared.", "properties": {"density": {"bar": "met", "least_change_taken_as_resolved": "10%"}, "Young's modulus": {"bar": "missed, with an error in a change of 20%, against a bar of 13% and 44% for predicting no change", "least_change_taken_as_resolved": "22%"}, "refractive index": {"bar": "missed, with an error in a change of 11%, against a bar of 3.5% and 22% for predicting no change", "least_change_taken_as_resolved": "13%"}, "mean bond length": {"bar": "missed, with an error in a change of 2.7% among films, against a bar of 2% and 22% for predicting no change", "least_change_taken_as_resolved": "4%"}, "mean coordination number": {"bar": "missed, with an error in a change of 13% (15% among films), against a bar of 10% and 69% for predicting no change", "least_change_taken_as_resolved": "17%"}}, "failed": {"Tauc gap, between like materials": "an error in a change of 29%, against a bar of 9% and 24% for predicting no change"}}, "atoms_in_the_cell": {"Ge": 46, "S": 54}, "density_g_per_cm3": 3.394, "youngs_modulus_gpa": 28.851, "mean_coordination": 2.88, "mean_bond_length_angstrom": 2.311, "formation_energy_ev_per_atom": -0.205, "bulk_modulus_gpa": 20.112, "shear_modulus_gpa": 11.441, "failures": [], "structure_from_the_learned_potential": {"cubic_cell_side_angstrom": 13.482, "positions_angstrom": {"Ge": [[1.028, 2.117, 3.646], [3.299, 3.984, 6.405], [4.611, 11.434, 3.641], [7.516, 4.303, 3.043], [12.65, 7.845, 12.462], [5.261, 4.582, 1.194], [13.476, 10.768, 1.57], [0.227, 3.071, 0.804], [10.723, 11.386, 5.304], [10.887, 9.395, 10.154], [12.423, 6.564, 5.599], [3.753, 1.616, 5.861], [5.69, 4.837, 10.979], [12.839, 10.478, 8.811], [1.198, 4.702, 7.434], [7.446, 5.197, 8.208], [4.029, 10.97, 10.916], [8.973, 6.878, 7.105], [11.205, 1.294, 11.759], [3.273, 8.01, 2.576], [3.523, 1.487, 0.799], [9.467, 9.107, 8.127], [13.074, 11.937, 4.336], [0.101, 3.343, 9.118], [5.004, 5.31, 7.675], [9.469, 9.025, 0.671], [10.914, 3.65, 6.548], [2.752, 12.79, 5.514], [9.7, 5.539, 13.465], [10.412, 6.394, 3.936], [11.113, 0.818, 2.266], [8.354, 10.739, 4.525], [8.388, 13.314, 4.593], [2.871, 7.132, 5.848], [6.363, 9.332, 9.124], [6.669, 1.544, 5.268], [9.697, 10.409, 12.062], [7.985, 2.222, 10.195], [12.7, 0.463, 7.709], [10.001, 12.774, 12.82], [6.3, 10.653, 1.097], [0.76, 1.454, 11.481], [11.093, 7.981, 2.157], [2.286, 9.236, 12.515], [7.001, 12.588, 11.492], [2.005, 4.351, 12.841]], "S": [[3.26, 3.738, 1.663], [11.074, 12.305, 1.338], [1.829, 11.077, 11.314], [1.206, 1.075, 1.437], [13.416, 3.786, 11.261], [12.537, 9.993, 12.922], [2.243, 8.78, 4.565], [5.921, 2.623, 10.961], [2.899, 5.255, 4.622], [11.489, 2.296, 0.537], [4.933, 7.348, 6.713], [11.872, 12.501, 9.299], [7.786, 10.462, 7.659], [2.56, 12.296, 3.329], [7.463, 10.406, 11.325], [8.198, 7.273, 0.191], [4.821, 12.824, 11.87], [2.233, 9.751, 1.208], [8.533, 7.192, 4.921], [7.971, 0.039, 9.698], [6.013, 5.931, 2.798], [0.835, 12.022, 6.371], [7.867, 13.303, 13.388], [12.031, 6.457, 0.697], [11.283, 9.71, 6.834], [10.995, 5.903, 7.466], [7.557, 5.876, 10.35], [4.857, 1.725, 3.928], [4.651, 11.607, 5.85], [13.389, 3.942, 2.804], [9.845, 13.229, 6.36], [13.172, 4.242, 5.787], [12.466, 0.869, 4.092], [5.544, 1.353, 7.206], [12.69, 9.136, 3.074], [2.924, 2.325, 12.064], [9.107, 1.333, 2.989], [11.525, 2.654, 8.604], [6.872, 3.047, 1.287], [1.255, 7.383, 11.849], [5.962, 12.579, 2.379], [8.43, 10.428, 2.108], [3.99, 5.437, 9.688], [9.432, 2.82, 11.714], [4.976, 5.813, 12.847], [4.425, 9.018, 11.954], [9.671, 4.742, 2.495], [8.329, 3.126, 8.139], [1.238, 1.388, 9.089], [5.209, 9.369, 3.001], [4.707, 10.935, 8.848], [11.248, 7.248, 10.864], [1.415, 6.917, 7.602], [7.507, 3.686, 5.178]]}}, "structure_relaxed_by_dft": {"cubic_cell_side_angstrom": 13.539, "positions_angstrom": {"Ge": [[1.027, 2.167, 3.719], [3.306, 3.846, 6.479], [4.617, 11.376, 3.658], [7.622, 4.355, 3.031], [12.732, 7.916, 12.494], [5.358, 4.644, 1.181], [0.033, 10.92, 1.574], [0.28, 2.925, 0.754], [10.698, 11.489, 5.317], [10.895, 9.465, 10.194], [12.459, 6.648, 5.673], [3.755, 1.453, 5.915], [5.702, 4.882, 11.001], [12.774, 10.617, 8.831], [1.177, 4.651, 7.414], [7.445, 5.154, 8.22], [4.053, 11.093, 11.022], [8.936, 6.882, 7.112], [11.231, 1.349, 11.811], [3.307, 7.904, 2.496], [3.607, 1.552, 0.833], [9.461, 9.13, 8.152], [13.028, 12.052, 4.309], [0.073, 3.39, 9.164], [5.002, 5.262, 7.71], [9.55, 9.058, 0.654], [10.939, 3.647, 6.498], [2.714, 12.66, 5.558], [9.893, 5.545, 13.514], [10.501, 6.452, 3.942], [11.152, 0.873, 2.276], [8.302, 10.793, 4.525], [8.464, 13.386, 4.584], [2.911, 7.019, 5.809], [6.356, 9.472, 9.205], [6.683, 1.525, 5.203], [9.76, 10.472, 12.149], [7.982, 2.226, 10.241], [12.745, 0.526, 7.783], [10.084, 12.846, 12.904], [6.26, 10.525, 1.115], [0.689, 1.75, 11.716], [11.186, 8.08, 2.166], [2.335, 9.269, 12.567], [7.043, 12.679, 11.652], [2.096, 4.421, 13.034]], "S": [[3.343, 3.831, 1.683], [11.117, 12.379, 1.395], [1.85, 11.174, 11.466], [1.322, 1.03, 1.552], [13.494, 4.047, 11.247], [12.591, 10.056, 12.967], [2.197, 8.592, 4.476], [5.899, 2.659, 10.946], [2.981, 5.109, 4.652], [11.531, 2.332, 0.536], [4.953, 7.296, 6.699], [11.793, 12.638, 9.329], [7.798, 10.529, 7.703], [2.552, 12.204, 3.356], [7.506, 10.491, 11.45], [8.348, 7.262, 0.1], [4.862, 12.88, 12.098], [2.271, 9.702, 1.213], [8.591, 7.235, 4.898], [7.947, 0.027, 9.8], [6.13, 6.004, 2.767], [0.726, 11.955, 6.347], [7.958, 13.405, 13.518], [12.168, 6.536, 0.7], [11.268, 9.793, 6.87], [10.981, 5.919, 7.463], [7.585, 5.881, 10.355], [4.807, 1.614, 3.937], [4.663, 11.521, 5.878], [0.012, 3.97, 2.708], [9.887, 13.379, 6.383], [13.187, 4.313, 5.738], [12.463, 0.981, 4.119], [5.632, 1.263, 7.173], [12.726, 9.317, 3.108], [2.956, 2.425, 12.157], [9.124, 1.364, 2.958], [11.558, 2.682, 8.605], [6.948, 3.085, 1.284], [1.283, 7.45, 11.845], [5.962, 12.509, 2.367], [8.429, 10.397, 2.087], [3.983, 5.493, 9.725], [9.409, 2.841, 11.783], [5.043, 5.884, 12.889], [4.461, 9.071, 11.935], [9.798, 4.755, 2.513], [8.329, 3.073, 8.161], [1.158, 1.423, 9.291], [5.213, 9.294, 3.056], [4.806, 11.201, 8.978], [11.335, 7.318, 10.882], [1.462, 6.864, 7.588], [7.517, 3.7, 5.153]]}}, "run_times": ["melt and quench on a learned NEP in LAMMPS, and an anneal on PET-MAD-S 1.6, 6 runs (100 atoms): 1,341 to 1,372 s each on 4 vCPUs (AMD EPYC).", "r²SCAN+rVV10 relaxation in VASP, 6 runs (100 atoms): 230 to 1,018 s each on 16 vCPUs (AMD EPYC, Intel Xeon).", "r²SCAN response to a field in VASP, 4 runs (100 atoms): 980 to 1,982 s each on 16 vCPUs (AMD EPYC, Intel Xeon).", "r²SCAN+rVV10 force constants in VASP, 4 runs (100 atoms): 385 to 956 s each on 16 vCPUs (AMD EPYC, Intel Xeon).", "r²SCAN+rVV10 elastic constants in VASP, 6 runs (100 atoms): 593 to 969 s each on 16 vCPUs (AMD EPYC, Intel Xeon).", "HSE06 levels in VASP, 4 runs (100 atoms): 117 to 204 s each on 16 vCPUs (AMD EPYC, Intel Xeon).", "r²SCAN optical spectrum in VASP, 4 runs (100 atoms): 428 to 664 s each on 16 vCPUs (AMD EPYC, Intel Xeon)."]}